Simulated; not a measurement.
{"formula": "MnF4", "space_group": "C2/c", "property": "electric field gradients and quadrupole couplings", "method": {"name": "r²SCAN+U+rVV10 (U = 1.7 eV on Mn)", "program": "dft", "known_error": "In our tests on 74 crystals, none a known magnet or with a U, 83 quadrupole couplings lay typically 10% from the measured ones, but small ones can be far off, and in four salts with nearly degenerate d orbitals Fe's Mössbauer splittings were mostly 1.6 to 3 times too large."}, "notes": ["The gradients are for atoms at rest. Vzz is the tensor's principal value of largest size. A coupling is the size of eQVzz/h, for the isotope's tabulated quadrupole moment Q (Stone, IAEA, INDC(NDS)-0833, 2021). A site's number counts its element's sites in the structure's order.", "The gradients are those of the magnetic state, whose order, uneven filling of the orbitals or slight distortion can give a site a gradient or an asymmetry that the structure's symmetry forbids. Where it makes a site's atoms differ, the largest is given. An NQR line leaves out the hyperfine field of that order, which would split it.", "The remaining notes are on the crystal's structure and ground state.", "In our tests on five chlorides and bromides, the gap in r²SCAN with a U was up to 1.5 eV too narrow. We have tested no fluoride, whose gap may be several eV too narrow.", "r²SCAN+U+rVV10 can choose the wrong magnetic order, or give one to a crystal that really has none."], "values": {"sites": {"Mn1": {"Vzz_1e21_V_per_m2": 7.38, "asymmetry": 0.16, "Vzz_axis": "towards a neighbouring F", "isotope": "55Mn", "quadrupole_coupling_size_MHz": 58.9, "highest_NQR_line_MHz": 17.6}, "Mn2": {"Vzz_1e21_V_per_m2": 7.15, "asymmetry": 0.24, "Vzz_axis": "towards a neighbouring F", "isotope": "55Mn", "quadrupole_coupling_size_MHz": 57.0, "highest_NQR_line_MHz": 16.9}, "F1": {"Vzz_1e21_V_per_m2": 15.7, "asymmetry": 0.55}, "F2": {"Vzz_1e21_V_per_m2": 18.2, "asymmetry": 0.3}, "F3": {"Vzz_1e21_V_per_m2": 18.2, "asymmetry": 0.13}, "F4": {"Vzz_1e21_V_per_m2": 13.9, "asymmetry": 0.4}, "F5": {"Vzz_1e21_V_per_m2": 18.3, "asymmetry": 0.1}, "F6": {"Vzz_1e21_V_per_m2": 15.1, "asymmetry": 0.28}, "F7": {"Vzz_1e21_V_per_m2": 16.8, "asymmetry": 0.42}, "F8": {"Vzz_1e21_V_per_m2": 18.4, "asymmetry": 0.1}, "F9": {"Vzz_1e21_V_per_m2": 18.2, "asymmetry": 0.13}}}, "structure": {"cell": {"a": 14.159, "b": 9.477, "c": 6.969, "beta": 102.03}, "sites": [["Mn", "8f", 0.0019, 0.2564, 0.4975], ["Mn", "8f", 0.1889, 0.0019, 0.617], ["F", "4e", 0, 0.1775, 0.25], ["F", "4e", 0, 0.6804, 0.25], ["F", "8f", 0.0627, 0.3991, 0.1043], ["F", "8f", 0.0653, 0.0882, 0.6081], ["F", "8f", 0.1118, 0.3318, 0.5035], ["F", "8f", 0.1155, 0.1573, 0.0051], ["F", "8f", 0.1818, 0.0704, 0.3631], ["F", "8f", 0.2072, 0.4119, 0.8832], ["F", "8f", 0.2444, 0.1522, 0.7167]], "relaxed_in": "r²SCAN+U+rVV10 (U = 1.7 eV on Mn)", "starting_structure": "a guess, made by putting other elements into another crystal's structure, and relaxing or resizing it with learned potentials"}, "ground_state": {"method": "r²SCAN+U+rVV10", "program": "dft", "energy_above_hull_meV_per_atom": 12, "magnetic_order": "antiferromagnetic"}, "notes_on_the_results": {"notes": ["By Löwdin's projections, Mn1's d orbitals hold 4.78 electrons, and dxy + dx²−y² − (dxz + dyz)/2 − dz² is +0.14, with z along the axis of Vzz; Mn2's d orbitals hold 4.78 electrons, and dxy + dx²−y² − (dxz + dyz)/2 − dz² is +0.14, with z along the axis of Vzz. These counts move charge from anions to cations, so they compare only between sites with like neighbours, and to about 0.03 electron. A positive imbalance makes Vzz more positive, but uneven p orbitals, which aren't counted, often outweigh it.", "The remaining notes are on the crystal's structure and ground state.", "The crystal lies 12 meV per atom above another structure of this formula, one from the Materials Project in space group I4_1/a."]}, "run_times": {"this_property": ["r²SCAN+U+rVV10 single point with electric field gradients (40 atoms, 96 k-points, spin-polarised): 4.2 min on 16 vCPUs (Intel Xeon).", "r²SCAN+U+rVV10 single point (40 atoms, 96 k-points, spin-polarised): 3.6 min on 16 vCPUs (Intel Xeon).", "Together these used 2.1 vCPU-hours."]}}